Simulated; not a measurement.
{"formula": "ZnMn2O4", "space_group": "I4_1/a", "property": "altermagnetism and spin splitting", "method": {"name": "r²SCAN+U (U = 1.7 eV on Mn)", "program": "dft", "known_error": "Its classing of a given order agreed with a second analysis for all 137 antiferromagnets in our tests, and r²SCAN overstated the largest splitting by 40% in the one metal that we set against photoemission (Yang et al., arXiv:2405.12575)."}, "notes": ["In the calculated order, spins are opposed in all of the Mn–Mn pairs at 2.95 Å and in none at 3.05 Å. The real crystal's pattern can be another.", "The remaining notes are on the crystal's structure and ground state.", "A real form can lie above another if it is made at high pressure or temperature. DFT can also misrank two forms, as r²SCAN puts rutile above anatase, and hcp Co above bcc.", "In our tests on oxides, the gap in r²SCAN with a U missed measured ones by 0.5 eV on average, and was about as often too wide as too narrow.", "r²SCAN+U can choose the wrong magnetic order, or give one to a crystal that really has none."], "structure": {"origin_choice": 2, "cell": {"a": 6.097, "c": 8.07}, "sites": [["Zn", "4a", 0, 0.25, 0.125], ["Mn", "8d", 0, 0, 0.5], ["O", "16f", 0.025, 0.0162, 0.7359]], "relaxed_in": "r²SCAN+U (U = 1.7 eV on Mn)", "starting_structure": "a calculated one from the Materials Project"}, "values": {"is_altermagnet": true, "largest_spin_moment_within_a_sphere_μB": 3.33, "wave_type": "d", "mean_splitting_in_the_top_1_eV_of_filled_states_eV": 0.174, "mean_splitting_in_the_bottom_1_eV_of_empty_states_eV": 0.13, "largest_splitting_in_those_filled_states_eV": 0.501, "is_clearly_below_other_sorts_of_order": true, "best_other_order_less_best_altermagnet_meV_per_magnetic_atom": 3.7}, "ground_state": {"method": "r²SCAN+U", "program": "dft", "energy_above_hull_meV_per_atom": 19, "magnetic_order": "antiferromagnetic"}, "notes_on_the_results": {"notes": ["It is an altermagnet, of d-wave type. No translation or inversion takes one spin's atoms to the other's, but a fourfold screw rotation does. So the two spins' bands are split, with a sign that changes across two surfaces through Γ. Of the orders that were searched, the best that isn't an altermagnet lies 3.7 meV per Mn higher. That compares the best order of each sort on the structure and k-points of the search's rougher runs, and so leaves out what each gains by relaxing. An order that alternates from cell to cell is no altermagnet. For each of the 3 distinct ways to double the cell, the one that is most like this order was also run, with no atom moved from this order's own relaxed structure. The lowest of those, which alternates across the (101) planes, lies 9.5 meV per Mn higher. The energy that is given for the best other order counts the lowest of the doubled cells too.", "The splittings leave out spin–orbit coupling, and are between each band and the same band of the other spin at its k-point. A mean splitting is over a mesh of 1,009 k-points that is skewed to keep off the planes where symmetry allows no splitting. The largest splitting found in the top 1 eV of the filled states is 0.50 eV, between −0.65 and −0.15 eV from the valence top, at a point near k = (0.29, 0.57, 0). Bands are paired in order of energy, which understates a splitting where they cross. Here k is in the reciprocal axes of the conventional cell.", "The remaining notes are on the crystal's structure and ground state.", "The crystal lies 19 meV per atom above another structure of this formula, a measured one (COD 9012842) in space group I4_1/amd."]}, "run_times": {"this_property": ["r²SCAN+U single point with band energies (14 atoms, 288 k-points, bands at 504 k-points, spin-polarised): 38 s on 16 vCPUs (AMD EPYC).", "r²SCAN+U single point (14 atoms, 128 k-points, spin-polarised): 23 s on 4 vCPUs (AMD EPYC).", "r²SCAN+U single point, 3 runs (28 atoms, 64 k-points, spin-polarised): 16 to 29 s each on 16 vCPUs (AMD EPYC), summing to 66 s.", "Together these used 29 vCPU-minutes."]}}